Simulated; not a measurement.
{"formula": "CsBr2Cl6", "space_group": "C2/c", "property": "electric field gradients and quadrupole couplings", "method": {"name": "r²SCAN+rVV10", "program": "dft", "known_error": "In our tests on 74 crystals, none a known magnet or with a U, 83 quadrupole couplings lay typically 10% from the measured ones, but small ones can be far off, and in four salts with nearly degenerate d orbitals Fe's Mössbauer splittings were mostly 1.6 to 3 times too large."}, "notes": ["The gradients are for atoms at rest. Vzz is the tensor's principal value of largest size. A coupling is the size of eQVzz/h, for the isotope's tabulated quadrupole moment Q (Stone, IAEA, INDC(NDS)-0833, 2021). A site's number counts its element's sites in the structure's order.", "The gradients are those of the magnetic state, whose order, uneven filling of the orbitals or slight distortion can give a site a gradient or an asymmetry that the structure's symmetry forbids. Where it makes a site's atoms differ, the largest is given. An NQR line leaves out the hyperfine field of that order, which would split it.", "The remaining notes are on the crystal's structure and ground state.", "Where the moments lie on non-metals, the gap in r²SCAN+rVV10 can be far narrower than a hybrid functional's.", "r²SCAN+rVV10 can choose the wrong magnetic order, or give one to a crystal that really has none."], "caution": "Some of these results are doubtful; see the notes after them.", "values": {"sites": {"Cs": {"Vzz_1e21_V_per_m2": 2.02, "asymmetry": 0.97, "isotope": "133Cs", "quadrupole_coupling_size_MHz": 0.168, "highest_NQR_line_MHz": 0.032}, "Br": {"Vzz_1e21_V_per_m2": 115, "asymmetry": 0.09, "isotope": "79Br", "quadrupole_coupling_size_MHz": 857, "highest_NQR_line_MHz": 429}, "Cl1": {"Vzz_1e21_V_per_m2": -20.4, "asymmetry": 0.54, "Vzz_axis": "at 90° to its shortest bond (to Br)", "isotope": "35Cl", "quadrupole_coupling_size_MHz": 40.3, "highest_NQR_line_MHz": 21.1}, "Cl2": {"Vzz_1e21_V_per_m2": 52.8, "asymmetry": 0.07, "Vzz_axis": "towards a neighbouring Cl", "isotope": "35Cl", "quadrupole_coupling_size_MHz": 104, "highest_NQR_line_MHz": 52.2}, "Cl3": {"Vzz_1e21_V_per_m2": 28.9, "asymmetry": 0.09, "Vzz_axis": "towards a neighbouring Br", "isotope": "35Cl", "quadrupole_coupling_size_MHz": 57.1, "highest_NQR_line_MHz": 28.6}}}, "structure": {"cell": {"a": 11.172, "b": 12.548, "c": 7.825, "beta": 92.89}, "sites": [["Cs", "4e", 0, 0.26, 0.25], ["Br", "8f", 0.3411, 0.319, 0.3365], ["Cl", "8f", 0.115, 0.028, 0.4752], ["Cl", "8f", 0.0692, 0.4643, 0.5684], ["Cl", "8f", 0.2088, 0.3322, 0.8229]], "relaxed_in": "r²SCAN+rVV10", "starting_structure": "a calculated one from the Alexandria database"}, "ground_state": {"method": "r²SCAN+rVV10", "program": "dft", "energy_above_hull_meV_per_atom": 78, "magnetic_order": "antiferromagnetic"}, "notes_on_the_results": {"notes": ["By Löwdin's projections, Cl1's p orbital along the axis of Vzz holds 1.94 electrons, and the two across it 1.60 each on average; Cl2's p orbital along the axis of Vzz holds 1.10 electrons, and the two across it 1.95 each on average; Cl3's p orbital along the axis of Vzz holds 1.41 electrons, and the two across it 1.91 each on average. These counts move charge from anions to cations, so they compare only between sites with like neighbours, and to about 0.03 electron. In our tests such counts followed large changes of a gradient, but not always those of about 10%.", "Where the asymmetry is near 1, Vzz's sign and axis say little.", "The remaining notes are on the crystal's structure and ground state.", "The crystal's relaxation moved far from the starting structure."]}, "run_times": {"this_property": ["r²SCAN+rVV10 single point with electric field gradients (36 atoms, 40 k-points, spin-polarised): 80 s on 16 vCPUs (Intel Xeon).", "r²SCAN+rVV10 single point (36 atoms, 40 k-points, spin-polarised): 1.9 min on 16 vCPUs (AMD EPYC).", "Together these used 51 vCPU-minutes."]}}